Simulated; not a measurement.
{"formula": "BiCuO2", "space_group": "P2_1/m", "property": "one free layer's structure and bands, and the energy to peel it off the crystal", "method": {"name": "r²SCAN+rVV10, with HSE06 for the gap that is marked so", "program": "dft", "known_error": "In our tests its exfoliation energies lay within the wide scatter of measurements for three crystals and 35% under the one measurement for a fourth, the gaps of 11 monolayers were on average a fifth narrower than tunnelling spectra give on a substrate (which itself narrows them), and the ionisation energies of three dichalcogenides were within 0.15 eV of the usual values on a substrate, so that with the narrow gaps their affinities came out 0.4 to 0.6 eV too large, while wide-gap BN's ionisation energy was 1.5 eV too small. Those tests were all without HSE06."}, "notes": ["X lies along the layer's a, and Y along its b.", "Here k is in the reciprocal vectors of the layer's cell.", "The layer's other figures leave out spin–orbit coupling.", "The layer was relaxed with about 14 Å of vacuum between its images, keeping its symmetry, and wasn't tested for distortions or unstable vibrations. Its cell is converged to about 0.3% by its stress, with any steps made between relaxations in fixed cells.", "The space group and the ground state are the bulk crystal's, as are the sizes of the errors in the later notes, though their warnings about the method hold for the layer too.", "The remaining notes are on the crystal's structure and ground state.", "r²SCAN binds monovalent Cu in oxides too weakly against divalent Cu and the metal, by about 0.1 eV for each Cu atom in our test against measurement. So it makes Cu₂O unstable against CuO and Cu, though the real one is stable.", "r²SCAN+rVV10 puts Cu's and Ag's filled d levels too high, so such a compound's gap is typically 0.8 to 1.5 eV too narrow, and can close."], "caution": "Some of these results are doubtful; see the notes after them.", "structure": {"free_layer": {"layer_group_in_its_standard_setting": "p2_1/m11", "cell": {"a": 3.488, "b": 6.069, "gamma": 90.0}, "columns": ["element", "x", "y", "height_Å"], "atoms": [["Bi", 0.25, 0.0651, -1.571], ["Bi", 0.75, 0.9349, 1.571], ["Cu", 0.75, 0.5551, -0.975], ["Cu", 0.25, 0.4449, 0.975], ["O", 0.75, 0.287, -1.775], ["O", 0.75, 0.8456, -0.487], ["O", 0.25, 0.1544, 0.487], ["O", 0.25, 0.713, 1.775]], "relaxed_in": "r²SCAN+rVV10"}, "bulk_crystal": {"cell": {"a": 6.019, "b": 3.559, "c": 6.624, "beta": 117.71}, "sites": [["Bi", "2e", 0.0865, 0.25, 0.2723], ["Cu", "2e", 0.4667, 0.25, 0.8393], ["O", "2e", 0.1248, 0.25, 0.6964], ["O", "2e", 0.7994, 0.25, 0.9205]], "relaxed_in": "r²SCAN+rVV10", "starting_structure": "a calculated one from the Materials Project"}}, "values": {"exfoliation_energy_meV_per_Å2": 40.5, "exfoliation_energy_meV_per_atom": 108, "layer_band_gap_eV": 1.73, "layer_gap_is_direct": false, "layer_least_direct_gap_eV": 2.07, "layer_valence_top_at": "a point near k = (0.34, 0.5)", "layer_conduction_bottom_at": "Y", "layer_band_gap_hse06_eV": 2.64, "layer_band_gap_with_spin_orbit_eV": 1.51, "layer_ionisation_energy_eV": 4.24, "layer_electron_affinity_eV": 2.51, "layer_magnetic_order": "none", "layer_thickness_between_outermost_nuclei_Å": 3.55, "layer_strain_when_freed_percent": {"least": -2.0, "greatest": 0.8}, "layer_spacing_in_the_crystal_Å": 5.86, "shortest_contact_between_layers_Å": 2.71}, "ground_state": {"method": "r²SCAN+rVV10", "program": "dft", "energy_above_hull_meV_per_atom": 63, "magnetic_order": "none"}, "notes_on_the_results": {"notes": ["Where the edges lie is less sure than the gap, since other valleys may come close.", "In HSE06, by the DFT code, at the same positions and without spin–orbit coupling, the layer's gap is 2.64 eV, indirect by 0.35 eV. The crystal's gap in HSE06 is 1.83 eV.", "In the DFT code's r²SCAN+rVV10, the layer's gap is 1.51 eV with spin–orbit coupling and 1.73 eV without.", "The shortest contact between the crystal's layers is Bi–O, which may be partly a chemical bond, unlike those in the van der Waals crystals of our tests.", "The remaining notes are on the crystal's structure and ground state.", "Learned potentials relaxed some other structures of this formula and put them higher, and DFT didn't calculate them, so one may still be lower."]}, "run_times": {"this_property": ["r²SCAN+rVV10 single point, 12 runs (8 atoms): from 13 s (18 k-points) to 32 s (315 k-points) on 4 vCPUs (AMD EPYC), summing to 4.1 min.", "r²SCAN+rVV10 single point (8 atoms, 315 k-points): 9 s on 16 vCPUs (AMD EPYC).", "r²SCAN+rVV10 relaxation in a fixed cell, 4 runs (8 atoms, 45 k-points, cell with vacuum): from 25 s (6 steps) to 47 s (5 steps) on 16 vCPUs, summing to 2.1 min.", "r²SCAN+rVV10 single point with band energies, 2 runs (8 atoms, bands at 67 k-points, cell with vacuum): 8 s (24 k-points) and 9 s (28 k-points) on 16 vCPUs (AMD EPYC).", "r²SCAN+rVV10 single point with band energies, 2 runs (8 atoms, bands at 18 k-points, cell with vacuum): 17 s (28 k-points) and 19 s (24 k-points) on 4 vCPUs (AMD EPYC).", "HSE06 single point with band energies, 2 runs (8 atoms, bands at 2 k-points): 50 s (128 k-points) and 1.8 min (30 k-points) on 16 vCPUs (AMD EPYC).", "r²SCAN+rVV10+SOC single point with band energies, 2 runs (8 atoms, 18 k-points): 30 s (bands at 14 k-points) and 3.6 min (with a search for the band edges over many further k-points) on 16 vCPUs (AMD EPYC).", "Together these used 2.8 vCPU-hours."]}}